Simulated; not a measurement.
{"formula": "LiMgAsO4", "space_group": "Pnma", "property": "lattice thermal conductivity", "of": {"temperature_K": 600}, "method": {"name": "the phonons' Boltzmann equation with three-phonon, four-phonon and isotope scattering, and wave-like tunnelling between branches, on forces from r²SCAN", "program": "The DFT code, phono3py 4.13 and FourPhonon 1.3, with our own scripts for the force constants", "known_error": "In our tests near 300 K, some in PBEsol, crystals that were too anharmonic for this method or had imaginary modes came out at 0.3 to 4 times the measured value."}, "notes": ["The crystal is taken as perfectly ordered, and any mixing of its elements on one kind of site, as in a solid solution, would usually lower the conductivity, and greatly if their masses differ widely.", "An element's sites are numbered in the order in which the structure lists them.", "Wavevectors q are in the reciprocal axes of the conventional cell.", "The remaining notes are on the crystal's structure and ground state.", "The gap in r²SCAN is typically 20 to 30% too narrow, by our tests."], "caution": "Some of these results are doubtful; see the notes after them.", "structure": {"cell": {"a": 10.404, "b": 5.958, "c": 4.866}, "sites": [["Li", "4a", 0, 0, 0], ["Mg", "4c", 0.2257, 0.25, 0.4921], ["As", "4c", 0.4063, 0.25, 0.9325], ["O", "4c", 0.0555, 0.25, 0.7046], ["O", "4c", 0.4026, 0.25, 0.2766], ["O", "8d", 0.1701, 0.531, 0.2773]], "relaxed_in": "r²SCAN", "starting_structure": "a calculated one from the Materials Project"}, "values": {"conductivity_W_per_m_K": null}, "ground_state": {"method": "r²SCAN", "program": "dft", "energy_above_hull_meV_per_atom": 3, "magnetic_order": "none"}, "notes_on_the_results": {"notes": ["The conductivity isn't settled, since at 600 K the calculated widths of its phonons are on average 13.9% of their frequencies, and we trust this perturbation theory only up to 8%. Without four-phonon scattering, whose calculated rates are unsure once they are so high, the mean width would be 7.4%. The fitted force constants give no imaginary phonon.", "The solution itself came to 1.94 W/(m K), as a mean over directions. That and the figures below may be far off, and count as no values. In our tests, crystals that were too anharmonic mostly came out at 0.4 to 0.9 times their measured conductivities, but CuI at 4 times. The force constants were fitted to the forces in 50 randomly displaced supercells, with Born charges found by perturbation theory with r²SCAN.", "By direction, the solution came to 1.60 W/(m K) along a, 2.21 along b and 2.00 along c.", "The heat capacity is 3.49 MJ/(m³ K). In displacements as large as classical thermal motion's, the cubic forces are 22% of the harmonic ones. The strongest bonds set that figure, which says little of a loosely held atom. Over all the modes, most of which carry little heat, the phonons' widths are on average 13.9% of their frequencies, and would be 7.4% without four-phonon scattering. Four-phonon collisions make 22% of the scattering of those that carry the heat.", "Half of the heat is carried by phonons below 63 cm⁻¹, and nine tenths below 228, in a spectrum that reaches 921 and whose widest gap runs from 576 to 776. Half is carried by free paths of over 9.3 nm, in modes that hold 0.40% of the heat capacity. Half is carried by phonons that are faster than 3.6 km/s, and half by those that live longer than 2.3 ps. These medians follow whichever modes still carry the heat, so more scattering can raise them.", "By frequency, in steps of 50 cm⁻¹ from zero, the shares of the heat are 24, 51, 12, 3, 2, 2, 1, 1 and 1%, with 4% above 450. By branch, counted from the lowest at each wavevector, the first 6 carry 20, 41, 17, 4, 2 and 1%, and the other 78 together 15%.", "These are the 8 modes with the largest shares of the heat on this mesh of 189 wavevectors, each with its number of equivalent wavevectors, its frequency, speed and lifetime, and their joint share: branch 2 at q = (0, 1/7, 1/9), ×4, 49 cm⁻¹, 4.3 km/s, 13 ps, 8.3%; branch 2 at q = (1/3, 0, 1/9), ×4, 54 cm⁻¹, 4.0 km/s, 8.1 ps, 5.6%; branch 2 at q = (1/3, 1/7, 1/9), ×8, 64 cm⁻¹, 4.0 km/s, 4.4 ps, 5.0%; branch 3 at q = (0, 1/7, 0), ×2, 53 cm⁻¹, 6.3 km/s, 5.8 ps, 4.5%; branch 3 at q = (0, 0, 1/9), ×2, 56 cm⁻¹, 7.2 km/s, 4.9 ps, 4.5%; branch 2 at q = (0, 1/7, 0), ×2, 32 cm⁻¹, 3.9 km/s, 12 ps, 3.7%; branch 1 at q = (1/3, 1/7, 1/9), ×8, 56 cm⁻¹, 3.5 km/s, 3.0 ps, 2.7%; branch 2 at q = (1/3, 1/7, 0), ×4, 50 cm⁻¹, 3.6 km/s, 4.6 ps, 2.6%. The modes nearest Γ also stand for the longer waves that the mesh misses, so their shares, and those of the lowest frequencies, depend on the mesh. The four-phonon rates are sampled at random, so the lifetime and share of a mode that is scattered mostly that way can be far off.", "It would be 26% higher without four-phonon scattering, the same with one isotope of each element, and the same by relaxation times. Tunnelling between modes gives 38% of it, or 0.74 W/(m K), which is left out of the shares of the heat above. Our own correction for the longest sound waves, which phono3py's mesh samples poorly, gives 11% of the conductivity. In grains of 100 nm, whose walls scatter every phonon, it is 1.75 W/(m K), or 90% as much. That includes 0.74 W/(m K) of tunnelling, which was calculated again with the walls' scattering added to the modes' widths. Of the heat in those grains, tunnelling aside, half is carried below 69 cm⁻¹ and nine tenths below 260, and the lowest three branches carry 74%. With tunnelling, the conductivity within such a grain is 1.50 W/(m K) along a, 1.97 along b and 1.80 along c. Tunnelling isn't calculated again for the mean values without four-phonon scattering and with one isotope of each element, but is held at 0.74 W/(m K).", "By the fitted force constants, the lowest optical mode at Γ is 84 cm⁻¹, moving the atoms mostly along b, with 42% of its kinetic energy on As, 31% on O (20% on O3) and 20% on Li; and the lowest mode of the waves that double the cell, at q = (1/2, 0, 0), is 57 cm⁻¹, moving the atoms mostly along b, with 44% of its kinetic energy on As, 36% on O (20% on O3) and 12% on Mg. A mode can be low because its atoms are heavy, so these shares needn't show which atom is held most loosely.", "At 600 K its phonons are strongly damped. Heat then also shifts their frequencies, which is left out, and can change the value by a third or more.", "A separate calculation of its harmonic spectrum, by frozen waves, found no imaginary mode at its own wavevectors."]}, "run_times": {"this_property": ["Drawing of randomly displaced supercells: 2 s on 4 vCPUs (AMD EPYC).", "r²SCAN single point, 54 runs: from 9 s (140 atoms, 2 k-points) to 24 s (140 atoms, 6 k-points) on 16 vCPUs (AMD EPYC), summing to 12 min.", "r²SCAN DFPT permittivity and Born charges with their ground state (28 atoms, 36 k-points, further k-points of its own for the field's response): 18 s on 16 vCPUs (AMD EPYC).", "phono3py and FourPhonon, phonon Boltzmann transport with three-phonon scattering and randomly sampled four-phonon processes, after a fit of force constants to given forces (28 atoms, 189 three-phonon q-points): 6.6 min on 16 vCPUs (AMD EPYC).", "Together these used 5.1 vCPU-hours."]}}